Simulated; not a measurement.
{"material": "amorphous Y₀.₆Al₀.₄O₁.₀₉N₀.₂₇ on GaN", "family": "amorphous insulators on GaN and silicon carbide", "design": {"channel": "GaN", "host": "Y", "guest": "Al", "share": 0.4, "nitrogen": 0.2}, "what": "band alignment of amorphous Y₀.₆Al₀.₄O₁.₀₉N₀.₂₇ on GaN(0001)", "method": "The line-up is the mean of 10 stacks in r²SCAN, and the insulator's edges are the median of 6 vibrating cells in dielectric-dependent PBE0. All were quenched with the learned potential PET-MAD. The channel's edges are HSE06's, with spin–orbit coupling. The code is our DFT code, but for the channel's lattice and spin–orbit shift and the permittivity, which are VASP's. The interfaces are abrupt, with no interlayer. A stack has a gap if r²SCAN gives it over 0.3 eV at its one k-point. The others are averaged in, and the barriers are unsound if they are the majority. The optical permittivity is from r²SCAN in VASP.", "check_against_measurements": {"summary": "Barriers for holes were compared with 18 photoemission values from three groups, mostly of simple oxides on GaN. A change of insulator within one group's values was 0.63 eV off, against 1.03 eV for predicting no change, but among the metal oxides alone it was hardly better than predicting no change. Barriers for electrons failed the same check (1.6 eV off, no better than no change), and oxynitrides, the interface's own dipole and the other properties are unchecked.", "properties": {"barrier for holes": {"bar": "missed, with an error in a change of 0.63 eV, where 0.5 was allowed and predicting no change gives 1.03", "least_change_taken_as_resolved": "0.65 eV"}}, "failed": {"barrier for electrons": "an error in a change of 1.63 eV, against a bar of 0.50 and 1.60 for predicting no change"}}, "known_limit": "Against 12 measured cases on GaN and SiC, ten of this method's conduction edges were within about 0.8 eV, as often high as low. MgO's was about 3 eV too low, and that of an oxide of Al and Ti 1.5 eV too high. So a change in the barrier for electrons between insulators was no better than predicting none.", "caveats": ["By our own rule, a cell is partly crystallised if its cations' strongest Bragg peak is over half a perfect crystal's. Glassy ones have 0.15 to 0.4 of it, and some lie between.", "The hybrid's gaps of these glasses can miss those of real films by about 2 eV either way. Silica's is 9.9 eV against a measured 8.9 (Afanas'ev and Stesmans, 2000), and MgO's barriers on GaN are 2.3 eV for holes and 0.1 for electrons, against a measured 1.2 and 2.8 (Supardan and colleagues, 2019)."], "percent_of_stacks_with_a_gap": 100.0, "channel_gap_ev": 3.154, "values": {"electron_barrier_ev": 1.334, "hole_barrier_ev": 0.235, "insulator_gap_ev": 4.723, "density_g_cm3": 4.259, "optical_permittivity": 3.765}, "standard_errors_of_sampling": {"electron_barrier_ev": 0.169, "hole_barrier_ev": 0.17, "insulator_gap_ev": 0.094, "density_g_cm3": 0.035, "optical_permittivity": 0.033}, "partly_crystallised_but_counted_with_the_rest": {"stacks": "0 of 10", "cells_of_the_glass": "0 of 6"}, "definitions": "The barrier for holes is the channel's valence edge less the insulator's, and that for electrons is the insulator's conduction edge less the channel's. By our own rule, the glass's valence edge passes over one filled level for every 20 anions, which in oxides usually puts it 0.2 to 0.7 eV under the highest, and with nitrogen can put it further. Its conduction edge passes over up to as many empty levels that are spread over fewer than ten atoms.", "run_times": ["r²SCAN and HSE06 on the channel's crystal in our DFT code (4 atoms): 11 s on 16 vCPUs (Intel Xeon).", "melt, quench and vibrations of the glass with PET-MAD, 6 runs (111 atoms): 3,149 to 3,688 s each on 4 vCPUs (AMD EPYC).", "r²SCAN relaxation of the glass in our DFT code, 6 runs (111 atoms): 101 to 685 s each on 16 vCPUs (AMD EPYC, Intel Xeon).", "levels of the glass in our DFT code, once with HSE06 and twice with dielectric-dependent PBE0, 6 runs (111 atoms): 219 to 407 s each on 16 vCPUs (AMD EPYC, Intel Xeon).", "melt and quench of the insulator on the channel with PET-MAD, 10 runs (294 atoms): 663 to 2,223 s each on 16 vCPUs (AMD EPYC, Intel Xeon).", "r²SCAN relaxation of the stack in our DFT code, 10 runs (384 atoms): 368 to 1,001 s each on 16 vCPUs (AMD EPYC, Intel Xeon)."]}